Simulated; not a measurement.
{"formula": "Sr2SnO4", "space_group": "I4/mmm", "property": "surface energy and band edges", "of": {"face": "(0 0 1)", "termination": "O, with Sr at 0.21 Å beneath it as cut"}, "method": {"name": "r²SCAN on a slab, with HSE06 for the band edges that are marked so", "program": "dft", "known_error": "In our tests on ten faces, ionisation energies were on average 0.4 eV off in HSE06 and 0.8 in r²SCAN, and up to 1.1 and 1.7 too low (MgO), and seven faces' affinities 0.3 and 0.4 eV off on average, and up to 0.9 and 1.2; the surface energy is untested."}, "notes": ["The band edges are the crystal's own, and leave out the face's states in the gap.", "The cut breaks 12.2 Sr–O (2.40 Å) bonds per nm², for the two new faces together.", "The slab is bare and stoichiometric. A learned potential (PET-OMat) chose its cut and starting positions, from which r²SCAN relaxed it, with its middle held. A reconstruction may have been missed.", "The values leave out spin–orbit coupling.", "The remaining notes are on the crystal's structure and ground state.", "The gap in r²SCAN is typically 20 to 30% too narrow, by our tests."], "caution": "Some of these results are doubtful; see the notes after them.", "structure": {"cell": {"a": 4.057, "c": 12.622}, "sites": [["Sr", "4e", 0, 0, 0.3537], ["Sn", "2a", 0, 0, 0], ["O", "4c", 0, 0.5, 0], ["O", "4e", 0, 0, 0.1633]], "relaxed_in": "r²SCAN", "starting_structure": "a calculated one from the Materials Project", "slab": {"atoms": 21, "thickness_A": 18.9, "surface_cell": {"a": 4.06, "b": 4.06, "gamma": 90.0}}}, "values": {"surface_energy_J_per_m2": 0.88, "ionisation_energy_eV": 4.62, "electron_affinity_eV": 1.04, "ionisation_energy_hse06_eV": 5.33, "electron_affinity_hse06_eV": 0.81, "gap_at_face_eV": 3.47, "empty_surface_states_below_conduction_bottom_eV": 0.12, "tensile_surface_stress_averaged_over_directions_N_per_m": 1.5, "outer_atoms_move_out_from_slab_middle_A": {"O": -0.01}}, "ground_state": {"method": "r²SCAN", "program": "dft", "energy_above_hull_meV_per_atom": 6, "magnetic_order": "none"}, "notes_on_the_results": {"notes": ["The lowest of the face's empty states lies only 1.15 eV under the vacuum level, and so may reach well outside the face.", "The remaining notes are on the crystal's structure and ground state.", "The crystal lies 6 meV per atom above another structure of this formula, one from the Materials Project in space group P4_2/ncm."]}, "run_times": {"this_property": ["The learned potential PET-OMat, first guess at the structure, which DFT may not use (7 atoms): 7 s on 4 vCPUs (Intel Xeon).", "The learned potential PET-OMat, screening and relaxations of candidate slabs, 3 runs (at most 128 atoms): from 49 s (1 face) to 6.5 min (13 faces) on 16 vCPUs (AMD EPYC), summing to 8.5 min.", "r²SCAN relaxation in a fixed cell, 2 runs (16 k-points, cell with vacuum, 4 steps): 11 s (14 atoms) and 18 s (21 atoms) on 4 vCPUs (AMD EPYC).", "r²SCAN relaxation in a fixed cell, 4 runs (cell with vacuum): from 21 s (28 atoms, 9 k-points, 6 steps) to 51 s (84 atoms, 6 k-points, 7 steps) on 16 vCPUs (AMD EPYC), summing to 2.2 min.", "r²SCAN single point, 8 runs: from 6 s (7 atoms, 100 k-points) to 42 s (28 atoms, 16 k-points, cell with vacuum) on 4 vCPUs (AMD EPYC), summing to 2.0 min.", "r²SCAN single point, 3 runs (cell with vacuum): from 19 s (56 atoms, 9 k-points) to 39 s (84 atoms, 9 k-points) on 16 vCPUs (AMD EPYC), summing to 80 s.", "r²SCAN single point with band energies, 3 runs (cell with vacuum): from 13 s (21 atoms, 25 k-points, bands at 23 k-points) to 95 s (84 atoms, 9 k-points, bands at 20 k-points) on 16 vCPUs (AMD EPYC), summing to 3.0 min.", "r²SCAN single point with band energies (7 atoms, 75 k-points, bands at 1 k-point): 5 s on 4 vCPUs (AMD EPYC).", "HSE06 single point with band energies (7 atoms, 75 k-points, bands at 2 k-points): 10 s on 16 vCPUs (AMD EPYC).", "HSE06 single point, 2 runs (9 k-points, cell with vacuum): 16 s (14 atoms) and 3.1 min (28 atoms) on 16 vCPUs (AMD EPYC).", "Together these used 5.1 vCPU-hours.", "These runs were for 3 cuts of its faces together."]}}